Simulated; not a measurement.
{"formula": "MgRuSn2", "space_group": "Cmcm", "property": "electric field gradients and quadrupole couplings", "method": {"name": "r²SCAN", "program": "dft", "known_error": "In our tests on 74 crystals, none a known magnet or with a U, 83 quadrupole couplings lay typically 10% from the measured ones, but small ones can be far off, and in four salts with nearly degenerate d orbitals Fe's Mössbauer splittings were mostly 1.6 to 3 times too large."}, "notes": ["The gradients are for atoms at rest. Vzz is the tensor's principal value of largest size. A coupling is the size of eQVzz/h, for the isotope's tabulated quadrupole moment Q (Stone, IAEA, INDC(NDS)-0833, 2021).", "Spin–orbit coupling is left out, which can move the gradients at and beside Sn. In our tests it moved some heavy elements' by next to nothing, and Bi's in Bi₂Se₃ by over half.", "The gradients are those of the magnetic state, whose order, uneven filling of the orbitals or slight distortion can give a site a gradient or an asymmetry that the structure's symmetry forbids. Where it makes a site's atoms differ, the largest is given. An NQR line leaves out the hyperfine field of that order, which would split it."], "caution": "Some of these results are doubtful; see the notes after them.", "values": {"sites": {"Mg": {"Vzz_1e21_V_per_m2": -2.18, "asymmetry": 0.63, "Vzz_axis": "along b (towards a neighbouring Ru)", "isotope": "25Mg", "quadrupole_coupling_size_MHz": 10.5, "highest_NQR_line_MHz": 2.95}, "Ru": {"Vzz_1e21_V_per_m2": 7.77, "asymmetry": 0.11, "isotope": "101Ru", "quadrupole_coupling_size_MHz": 86.4, "highest_NQR_line_MHz": 25.9}, "Sn": {"Vzz_1e21_V_per_m2": -14.9, "asymmetry": 0.44}}}, "structure": {"cell": {"a": 3.583, "b": 10.439, "c": 8.488}, "sites": [["Mg", "4c", 0, 0.0563, 0.25], ["Ru", "4c", 0, 0.7728, 0.25], ["Sn", "8f", 0, 0.3628, 0.0382]], "relaxed_in": "r²SCAN", "starting_structure": "a calculated one from the Alexandria database"}, "ground_state": {"method": "r²SCAN", "program": "dft", "energy_above_hull_meV_per_atom": 16, "magnetic_order": "antiferromagnetic"}, "notes_on_the_results": {"notes": ["At Ru and Sn, a coarser mesh of k-points may change the gradient by up to a quarter, or by 0.04 × 10²¹ V/m² where it is small.", "The remaining notes are on the crystal's structure and ground state.", "Only some starts reach its moments, and DFT often gives such a metal moments that the real one lacks, so this one's may not be real."]}, "run_times": {"this_property": ["r²SCAN single point with electric field gradients, 2 runs (16 atoms, spin-polarised): 52 s (280 k-points) and 2.7 min (600 k-points) on 16 vCPUs (AMD EPYC)."]}}